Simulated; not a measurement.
{"formula": "BaYbPBr", "space_group": "R3m", "property": "plasma frequency and Fermi velocity", "method": {"name": "r²SCAN+rVV10", "program": "The DFT code and BoltzTraP2 26.3.1", "known_error": "In our tests on 28 metals, its plasma frequencies missed the measured ones by 13% in the median and were mostly too high, most of all in the magnets Fe and FeSn, at 1.7 and 2.6 times the measured."}, "notes": ["BoltzTraP2 interpolated the bands from 169 irreducible k-points. The sums over the Fermi surface are at 300 K, without spin–orbit coupling. The plasma frequency is Drude's, unscreened. All electrons are taken to have one mean free path λ, which isn't calculated. Correlations that make electrons heavier are left out.", "r²SCAN+rVV10 puts ytterbium's filled 4f states too high, so the real crystal may be a semiconductor, with no Fermi surface.", "These are the figures of the magnetic order that is given, and can change much with that order.", "The remaining notes are on the crystal's structure and ground state.", "r²SCAN binds trivalent Yb too weakly, by about 0.6 eV for each Yb atom beyond its usual error, and divalent YbCl₂ by 0.4, in our tests against measurement."], "caution": "The crystal's structure or ground state is in some doubt; see the notes after the results.", "values": {"plasma_frequency_eV": 1.19, "rms_fermi_velocity_1e5_m_per_s": 1.46, "resistivity_times_mean_free_path_1e-16_ohm_m2": 98.2, "lowest_plasma_frequency_eV": 1.14, "highest_plasma_frequency_eV": 1.22, "resistivity_times_mean_free_path_along_best_axis_1e-16_ohm_m2": 89.1, "resistivity_times_mean_free_path_along_worst_axis_1e-16_ohm_m2": 124, "spin_polarisation_of_current_percent": 30}, "structure": {"cell": {"a": 4.339, "c": 22.158}, "sites": [["Ba", "3a", 0, 0, 0], ["Yb", "3a", 0, 0, 0.4759], ["P", "3a", 0, 0, 0.7504], ["Br", "3a", 0, 0, 0.2287]], "relaxed_in": "r²SCAN+rVV10", "starting_structure": "a calculated one from the Open Quantum Materials Database"}, "ground_state": {"method": "r²SCAN+rVV10", "program": "dft", "energy_above_hull_meV_per_atom": 94, "magnetic_order": "ferromagnetic", "kind_of_order_is_decided_in_this_method": false}, "notes_on_the_results": {"notes": ["The plasma frequency is 1.22 eV in the ab plane and 1.14 along c, with a root mean square of 1.19.", "The resistivity times λ is 89.1 × 10⁻¹⁶ Ω m² in the ab plane and 124 along c, with a harmonic mean of 98.2.", "The mean plasma frequency is 0.96 eV for the majority spin and 0.71 eV for the minority spin, which add in squares. In these sums the two spins have 0.07 and 0.70 states per eV and atom, with root-mean-square velocities of 3.83 and 0.91 × 10⁵ m/s. With one relaxation time, the current's spin polarisation is 30%, in favour of the majority spin.", "The remaining notes are on the crystal's structure and ground state.", "The magnetic order is undecided, since no order with opposed spins was tried. DFT often gives a metal weak moments that the real one lacks, so this one's may not be real.", "r²SCAN puts ytterbium's filled 4f states too high, which often closes a gap, and then makes its magnetic order unreliable. In that functional the crystal's electrons nearly fill whole bands, so the real one may well be a semiconductor.", "Spin–orbit coupling takes the ground state's density of states at the Fermi level from 0.79 to 0.35 per eV per atom. So large a change may come from a sharp peak, and is then unreliable.", "Its moment on Yb probably comes from its 4f states lying too high, since divalent Yb has none."]}, "run_times": {"this_property": ["r²SCAN+rVV10 single point with band energies, 3 runs (4 atoms, 2,025 k-points, spin-polarised): from 31 s (bands at 169 k-points) to 46 s (bands at 320 k-points) on 16 vCPUs (Intel Xeon), summing to 1.8 min.", "BoltzTraP2, band interpolation and Boltzmann transport, 2 runs (4 atoms, 16 bands): 12 s (88 irreducible k-points) and 12 s (169 irreducible k-points) on 4 vCPUs (AMD EPYC).", "Together these used 31 vCPU-minutes."]}}